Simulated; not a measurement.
{"formula": "Ba2SrSeO6", "space_group": "Fm-3m", "property": "point defect", "of": {"defect": "Li on Sr's site"}, "method": {"name": "DD-RSH-CAM supercell at one k-point, with the atoms held where r²SCAN left them after a search in PBEsol, and corrected for its size", "program": "VASP 6.6.1, with our DFT code for the band gap and the permittivities, and pydefect 0.10.1 for the correction", "known_error": "Four deep acceptors' levels were 0.4 to 1.2 eV deeper than measured."}, "notes": ["Charges from +1 to −1 were calculated, in a supercell of 60 atoms whose images lie 10.3 Å apart. There, at one mean-value k-point, away from Γ, VASP relaxed nine defect structures with PBEsol, and then, with r²SCAN, the best at each charge that the defect held. A relaxation stops, often at its first step in the second functional, once it is predicted to gain under 4 meV more in the first or 8 meV in the second, and that gain is counted. One that runs out of steps may have up to 50 meV left. The size correction (after Kumagai and Oba) uses a static permittivity of 16.8.", "VASP then ran DD-RSH-CAM on four of the defect's structures and on the perfect cell, with the atoms held. Those are the states that were stable in r²SCAN or might become so, and the hybrid hasn't tested any other charge. The valence-band top is the perfect cell's highest level, moved by r²SCAN's step from its k-point to the true top, and the gap of 6.2 eV is DD-RSH-CAM's by our DFT code. DD-RSH-CAM's share of exact exchange falls from 100% at short range to 26% at long range, which is the inverse of the crystal's electronic permittivity, and is half way between at 0.3 Å.", "This Li has no valence electron left to give once the defect's charge is −1, so at +1 the further holes are on the host's atoms. Only the nearest neighbours are listed, so longer bonds may be left out.", "The remaining notes are on the crystal's structure and ground state.", "The gap in r²SCAN is typically 20 to 30% too narrow, by our tests."], "caution": "Some of these results are doubtful; see the notes after them.", "values": {"host_band_gap_eV": 6.25, "stable_charges": [1, 0, -1], "transition_levels": [{"charges": "+1/0", "above_valence_band_eV": 1.56, "below_conduction_band_eV": 4.69}, {"charges": "0/-1", "above_valence_band_eV": 1.88, "below_conduction_band_eV": 4.37}]}, "structure": {"cell": {"a": 8.379}, "sites": [["Ba", "8c", 0.25, 0.25, 0.25], ["Sr", "4a", 0, 0, 0], ["Se", "4b", 0.5, 0.5, 0.5], ["O", "24e", 0.2838, 0, 0]], "relaxed_in": "r²SCAN", "starting_structure": "a calculated one from the Materials Project"}, "ground_state": {"method": "r²SCAN", "program": "our DFT code", "energy_above_hull_meV_per_atom": 0, "magnetic_order": "none"}, "notes_on_the_results": {"notes": ["As the Fermi level rises through the gap, the defect's charge goes from +1 to 0, then −1. (+1/0) lies 1.56 eV above the valence-band top and 4.69 eV below the conduction-band bottom. (0/−1) lies 1.88 eV above the valence-band top and 4.37 eV below the conduction-band bottom.", "Counting from the valence-band top, the study from r²SCAN's energies, in HSE06's gap of 4.6 eV, has (+1/0) unsettled at 0.01 eV; (0/−1) at 0.89 eV. That puts (0/−1) 3.67 eV below HSE06's conduction-band bottom. That study's energy at a charge of 0 isn't plain r²SCAN's, whose self-interaction tends to spread a carrier. The trapped hole's energy is taken from its orbital, as calculated in the same structure without that carrier.", "At a charge of −1, it has 6 O at 2.28 to 2.36 Å, where Sr had 6 O at 2.38 Å. At a charge of 0, with one unpaired electron and 74% of the atoms' spin on one O, it has 6 O at 2.11 to 2.53 Å, where Sr had 6 O at 2.38 Å. At a charge of +1, it has 5 O at 2.00 to 2.50 Å, where Sr had 6 O at 2.38 Å (of which 1 O is now 2.81 Å away), and lies 0.3 Å off the site, and two O have formed a bond of 1.53 Å.", "At a charge of 0, DD-RSH-CAM leaves a force of 2.1 eV/Å, net of any in the perfect cell, on an atom, so that state might gain up to some tenths of an eV by relaxing. With self-interaction taken out, the study in r²SCAN traps a hole 0.89 eV from the valence-band top, at a charge of 0. Methods can differ by half an eV or more on such a carrier, even on one structure.", "In the study in r²SCAN, the last hole at a charge of +1 is bound hardly more deeply, if at all, than one that traps itself in the perfect crystal, which gains 0.49 eV with its self-interaction avoided. So it may belong or pass to the host, and that charge may not be stable. In our tests on nine oxides of Zn, Cd or main-group metals, DD-RSH-CAM's gap was always wider than the measured one, by 0.7 eV on average. So this gap may be too wide, and levels may lie nearer one edge or both than is given."]}, "run_times": {"this_property": ["Our DFT code, r²SCAN DFPT permittivity and Born charges with their ground state (10 atoms, 4×4×4 k-mesh, further k-points of its own for the field's response): 16 s on 4 vCPUs (Intel Xeon Platinum 8375C).", "Our DFT code, RPA@r²SCAN dielectric matrix at one q-point with its ground state (10 atoms, 4 k-points, 1,320 empty bands, 150 eV screening cutoff): 18 s on 16 vCPUs (Intel Xeon).", "Our DFT code, DD-RSH-CAM single point (10 atoms, 4×4×4 k-mesh): 21 s on 16 vCPUs (Intel Xeon).", "Our DFT code, DD-RSH-CAM's screened stand-in single point with band energies (10 atoms, 4×4×4 k-mesh, bands at 1 k-point): 27 s on 16 vCPUs (Intel Xeon).", "Our DFT code, r²SCAN single point (10 atoms, 4×4×4 k-mesh): 4 s on 4 vCPUs (AMD EPYC 9R45).", "Our DFT code, HSE06 single point with band energies (10 atoms, 4×4×4 k-mesh, bands at 1 k-point): 20 s on 16 vCPUs (Intel Xeon).", "Our DFT code, r²SCAN single point with band energies (10 atoms, 5×5×5 k-mesh, bands at 4 k-points): 9 s on 4 vCPUs (Intel Xeon).", "Our DFT code, r²SCAN DFPT Γ-point phonons, permittivity and Born charges with their ground state (10 atoms, 4×4×4 k-mesh, further k-points of its own for the field's response): 54 s on 4 vCPUs (Intel Xeon Platinum 8488C).", "pydefect, finite-size charge corrections, 13 runs: 1 to 2 s each on 4 vCPUs (AMD EPYC), summing to 22 s.", "Its runs, timed or not, include those on the perfect crystal, and the semilocal search for the defect's structures."]}}